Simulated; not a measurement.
{"formula": "InTaCl6", "space_group": "R-3m", "property": "effective masses", "method": {"name": "r²SCAN+rVV10 without spin–orbit coupling or phonons, as the bare bands' conductivity masses, averaged over each edge's carriers at 300 K", "program": "The DFT code and BoltzTraP2 26.3.1", "known_error": "In our tests against HSE06 with spin–orbit coupling, r²SCAN's mean masses were 8% off for the electrons of 12 semiconductors and 13% off for the holes of nine, which were mostly too light."}, "notes": ["A carrier's mass is the harmonic mean over directions.", "The distance to the next band is the least at one k-point, among the states within 0.1 eV of the edge.", "Spin–orbit coupling on its heavy atoms can change the masses markedly.", "Coordinates of k are in the reciprocal axes of the conventional cell.", "The remaining notes are on the crystal's structure and ground state.", "The gap of a halide in r²SCAN+rVV10 is typically 25 to 35% too narrow, by our tests."], "caution": "Some of these results are doubtful; see the notes after them.", "structure": {"cell": {"a": 9.416, "c": 8.436}, "sites": [["In", "3a", 0, 0, 0], ["Ta", "3b", 0, 0, 0.5], ["Cl", "18h", 0.1171, 0.8829, 0.6629]], "relaxed_in": "r²SCAN+rVV10", "starting_structure": "a calculated one from the Alexandria database"}, "values": {"electron_mass_mₑ": 2.5, "electron_density_of_states_mass_mₑ": 8.8, "effective_density_of_conduction_states_at_300_K_per_cm3": 6.6e+20, "conduction_bottom_at": "near k = (0, 0.31, 0.74)", "distance_to_the_next_conduction_band_eV": 0.0, "hole_mass_mₑ": 1.1, "hole_masses_by_direction_mₑ": {"in the ab plane": 4.8, "along c": 0.42}, "hole_density_of_states_mass_mₑ": 3.3, "effective_density_of_valence_states_at_300_K_per_cm3": 1.5e+20, "valence_top_at": "zone-boundary point k = (0, 1, 0.5)", "distance_to_the_next_valence_band_eV": 0.63}, "ground_state": {"method": "r²SCAN+rVV10", "program": "dft", "energy_above_hull_meV_per_atom": 33, "magnetic_order": "none"}, "notes_on_the_results": {"notes": ["The conduction band comes within 0.02 eV of its bottom at a point near k = (0.02, 0.3, 0.77) too.", "HSE06 puts the conduction bottom at zone-boundary point k = (0.5, 0, 0.5), so the electrons' masses may differ from these.", "The remaining notes are on the crystal's structure and ground state.", "The crystal's relaxation began in space group C2/m with 8 atoms in the primitive cell, and ended within 0.03 Å of the higher symmetry of space group R-3m.", "The crystal's strongest bonds, judged by their lengths, formed layers before its relaxation, and now form a three-dimensional network.", "Another structure of this formula, one built by analogy with a form of TlTaCl₆, in space group Cc, lies 24 meV per atom below the crystal."]}, "run_times": {"this_property": ["r²SCAN+rVV10 single point with band energies, 3 runs (8 atoms, 45 k-points): from 7 s (bands at 9 k-points) to 18 s (bands at 72 k-points) on 4 vCPUs (Intel Xeon), summing to 32 s.", "r²SCAN+rVV10 single point with band energies, 4 runs (8 atoms, 45 k-points): from 8 s (bands at 278 k-points) to 13 s (bands at 320 k-points) on 16 vCPUs, summing to 38 s.", "BoltzTraP2, band interpolation and Boltzmann transport (8 atoms, 5 bands, 585 irreducible k-points): 34 s on 4 vCPUs (AMD EPYC).", "Together these used 15 vCPU-minutes."]}}